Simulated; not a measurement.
{"formula": "TlBr", "space_group": "Pm-3m", "property": "sound speeds, the Debye temperature, and rough estimates of the thermal conductivity", "method": {"name": "Christoffel's equation for sound, starting from the crystal as relaxed in SCAN", "program": "VASP 6.6.1", "run_in": "SCAN", "by_quantity": ["Debye temperature, longitudinal speed of sound, transverse speed of sound: SCAN, from the elastic constants"], "in_general": "The elastic constants, from strained cells in the ground state's own method, give the speeds and the Debye temperature. Cahill's model gives the conductivity of a glass, and Slack's formula a rough one for the crystal, with no scattering calculated and the anharmonicity guessed from Poisson's ratio. In our test on 51 measured crystals, with r²SCAN's elastic constants, Slack's was typically off by a factor of 2.6, either way. The ground state's own program gives the stresses. Our own scripts fit the elastic constants to them, and apply the published formulas."}, "values": {"longitudinal_sound_speed_of_a_polycrystal_in_km/s": 2.32, "shear_sound_speed_of_a_polycrystal_in_km/s": 1.19, "Debye_mean_of_the_sound_speeds_in_km/s": 1.33, "highest_sound_speed_in_any_direction_in_km/s": 2.46, "lowest_sound_speed_in_any_direction_in_km/s": 1.07, "acoustic_impedance_of_a_polycrystal_in_MRayl": 17.4, "Debye_temperature_from_the_elastic_constants_in_K": 125, "least_lattice_thermal_conductivity_at_300_K_by_Cahill's_model_in_W/(m_K)": 0.26, "lattice_thermal_conductivity_at_300_K_by_Slack's_formula_in_W/(m_K)": 1.5}, "structure": {"cell": {"a": 3.976}, "sites": [["Tl", "1a", 0, 0, 0], ["Br", "1b", 0.5, 0.5, 0.5]], "relaxed_in": "SCAN", "starting_structure": "a measured one from the Crystallography Open Database"}, "notes_on_the_results": {"notes": ["Sound, from the elastic constants by VASP's SCAN: in a polycrystal 2.32 km/s lengthwise and 1.19 in shear, from a bulk modulus of 26.3 GPa, a shear modulus of 10.6 GPa and a density of 7.51 g/cm³. Its acoustic impedance is 17.4 MRayl.", "The three waves' speeds in km/s are 2.46, 1.07 and 1.07 along a. Over all directions they range from 1.07 to 2.46.", "Debye temperature: 125 K, from a mean speed of 1.33 km/s, which is over the single crystal's directions and weights the slowest waves most.", "Cahill's model gives 0.26 W/(m K) at 300 K for the conductivity that its lattice would have as a glass, which is roughly the least that it could have.", "Slack's formula gives 1.5 W/(m K) at 300 K, for 2 atoms in the primitive cell and a Grüneisen parameter of 1.92, which is only guessed from Poisson's ratio, 0.32. No scattering of phonons was calculated."]}, "run_times": {"this_calculation": ["The learned potential PET-OMat, finite-difference Hessian to precondition DFT's relaxation, 2 runs (2 atoms): 1 s each on 4 vCPUs (AMD EPYC).", "VASP, SCAN relaxation in a fixed cell for the elastic constants, 2 runs (2 atoms, 250 k-points, 1 step): 29 s each on 4 vCPUs (Intel Xeon).", "Together these used 4.0 vCPU-minutes."]}}